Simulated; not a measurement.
{"material": "Yb₃Si₅ on BeTe(110)", "family": "semiconductors under one contact", "design": {"semiconductor": "BeTe", "face": "(110)", "contact": "Yb3Si5"}, "name": "Yb₃Si₅ on BeTe(110)", "semiconductor": "BeTe", "semiconductor_face": "(110)", "contact": "Yb3Si5", "contact_structure": "AlB₂ type with ordered vacancies", "contact_space_group": "P-62m", "spin": "none, so any magnetic order is left out", "terminating_element": null, "segregated_element": null, "method": "Periodic cells of alternating semiconductor and contact, each with two interfaces and its own orientation of the contact, which takes the strain. The learned potential PET-MAD chose each cell's endings and arrangement. Our DFT code then relaxed all but the semiconductor's middle in r²SCAN (PAW, 480 eV). A barrier joins r²SCAN's Fermi level to the bulk's HSE06 band edges through the electrostatic potential in that middle, with spin–orbit coupling in the valence edge. It and the interface energy are means of the cell's two interfaces. The interface energy is against the bulk semiconductor and the strained contact, whose strain energy is the learned potential's, at the chemical potentials given, which are in the middle of any range that is left free, and against the pure element for any added atoms. That with no reservoir has each cell at the potentials that favour it least, of those that the two crystals allow. A relaxation has settled once its forces are under 0.12 eV/Å and the next step promises under 0.03 eV, or once they are under 0.35 eV/Å and two steps have gained under 0.03 eV.", "check_against_measurements": {"summary": "The calculated electron barriers were compared with 84 published values, for cleanly laid metals and a few silicides on 16 semiconductors, and their difference between two semiconductors under one contact was 0.42 eV off (root mean square), or 0.38 eV without two partly finished cases. Diamond, SiC, GaN and ZnO were then set aside, as their barriers had been 0.6 to 1.2 eV off in separate checks of changing the contact, and on the other eleven it was 0.30 eV off, against 0.58 eV for predicting none, with barriers that were 0.16 eV too low on average, and nearly 0.4 eV on ZnS, ZnTe and CdTe. The difference between two contacts on one III–V crystal was worse than predicting none, and so was that between two nitrides or other such compounds on Si or Ge. On Ge, counting a later comparison, six of the seven contacts that were calculated under 0.35 eV measure 0.49 to 0.60. The ordered alloys, InAs, GaSb, AlSb, AlP, BP, BAs, BeTe, CdSe, the polar faces of CdS, compound contacts on any of these but Si and Ge, hole barriers, interface energies and the effect of changing the face are unchecked.", "properties": {"electron barrier": {"bar": "missed, with an error in a change of 0.42 eV, against a bar of 0.40 and 1.50 for predicting no change, once two partly finished cases are counted", "least_change_taken_as_resolved": "0.45 eV"}}, "failed": {"a barrier's change between two contacts on one III–V crystal": "an error in a change of 0.22 eV, against a bar of 0.40 and 0.17 for predicting no change", "a barrier's change between two nitrides or other such compounds on Si or Ge": "an error in a change of 0.36 eV, against a bar of 0.40 and 0.26 for predicting no change"}}, "notes": ["every interface is clean and at 0 K; the search lets the outer 3 to 4 Å of each crystal mix, which for a reactive metal can take up most or all of the contact, as that may be only 11 Å thick", "the search is short and can miss the lowest arrangement, and the barriers have no image lowering or band bending", "the k-mesh is shifted to leave out the zone's centre, so states at a band's very edge aren't sampled; a negative barrier means that the Fermi level lies in the band, and its size is rough", "VASP supplied the band edges' small steps from the k-mesh to the true extrema, and the spin–orbit shift"], "caution": "Some of these results are doubtful; see the notes after them.", "electron_barrier_eV": 1.94, "hole_barrier_eV": 0.47, "hse06_band_gap_eV": 2.41, "interface_energy_J_per_m2": -0.19, "interface_energy_with_no_reservoir_J_per_m2": 0.52, "values_are": "means over the cells", "cells_without_a_result": 0, "barrier_standard_error_eV": 0.14, "barrier_standard_error_is": "from the 0.14 eV by which such a contact's cells usually scatter", "chemical_potentials_against_the_elements_eV": {"Be": -0.47, "Te": -0.47, "Yb": -0.79, "Si": -0.47}, "cells": [{"contact_face": "(11-20)", "contact_strains_percent": [-1.8, -2.8], "area_angstrom2": 90.6, "formula": "Be46Si40Te53Yb30", "electron_barrier_eV": 1.94, "hole_barrier_eV": 0.47, "interface_energy_J_per_m2": -0.19, "rough_electron_barriers_at_the_semiconductors_upper_and_lower_faces_from_the_field_in_its_middle_eV": [2.0, 1.87], "k_mesh": [4, 2, 1], "largest_force_eV_per_angstrom": 0.076, "relaxation_settled": false, "thickest_mixed_layer_angstrom": 0.0, "contact_atoms": 70, "contact_atoms_over_3.6_angstrom_from_the_semiconductors": 53, "structure_from_the_learned_potential": {"lattice_angstrom": [[8.005, 0.0, 0.0], [0.0, 11.32, 0.0], [-3.855, -1.275, 42.817]], "species": ["Si", "Si", "Si", "Si", "Si", "Si", "Si", "Si", "Si", "Si", "Yb", "Yb", "Yb", "Yb", "Yb", "Yb", "Te", "Te", "Te", "Te", "Te", "Te", "Be", "Be", "Te", "Te", "Be", "Be", "Be", "Be", "Be", "Be", "Te", "Te", "Te", "Te", "Te", "Te", "Te", "Te", "Be", "Be", "Be", "Be", "Te", "Te", "Te", "Te", "Be", "Be", "Be", "Be", "Te", "Te", "Te", "Te", "Be", "Be", "Be", "Be", "Te", "Te", "Te", "Te", "Be", "Be", "Be", "Be", "Te", "Te", "Te", "Te", "Be", "Be", "Be", "Be", "Te", "Te", "Te", "Te", "Be", "Be", "Be", "Be", "Te", "Te", "Te", "Te", "Be", "Be", "Be", "Be", "Te", "Te", "Te", "Te", "Be", "Be", "Be", "Be", "Be", "Be", "Be", "Te", "Te", "Te", "Be", "Te", "Be", "Be", "Te", "Te", "Te", "Te", "Yb", "Te", "Yb", "Yb", "Yb", "Yb", "Yb", "Si", "Si", "Si", "Si", "Si", "Si", "Si", "Si", "Si", "Si", "Yb", "Yb", "Yb", "Yb", "Yb", "Yb", "Si", "Si", "Si", "Si", "Si", "Si", "Si", "Si", "Si", "Si", "Yb", "Yb", "Yb", "Yb", "Yb", "Yb", "Si", "Si", "Si", "Si", "Si", "Si", "Si", "Si", "Si", "Si", "Yb", "Yb", "Yb", "Yb", "Yb", "Yb"], "cartesian_positions_angstrom": [[8.009, 5.097, -16.192], [4.006, 5.098, -16.192], [4.009, 8.999, -16.116], [8.011, 8.999, -16.119], [4.008, 1.206, -16.113], [8.01, 1.205, -16.116], [4.009, 3.164, -14.948], [8.012, 3.163, -14.95], [4.008, 7.039, -14.916], [8.01, 7.039, -14.917], [6.007, 5.209, -13.727], [2.005, 5.209, -13.727], [2.006, 8.842, -13.532], [6.008, 8.842, -13.532], [6.007, 1.71, -13.017], [2.005, 1.71, -13.017], [8.009, 10.736, -12.277], [4.007, 10.736, -12.276], [4.007, 3.987, -11.78], [8.009, 3.987, -11.78], [2.005, 7.144, -10.309], [6.007, 7.144, -10.309], [8.007, 5.725, -10.046], [4.005, 5.725, -10.046], [2.005, 1.408, -9.79], [6.007, 1.408, -9.791], [8.008, 11.394, -9.858], [4.005, 11.394, -9.858], [6.004, 8.416, -8.119], [2.002, 8.416, -8.119], [2.002, 2.916, -7.949], [6.005, 2.916, -7.949], [4.004, 9.819, -8.015], [8.006, 9.819, -8.015], [8.007, 4.33, -7.994], [4.004, 4.33, -7.995], [6.004, 7.075, -6.004], [6.004, 1.415, -6.004], [2.001, 7.075, -6.004], [2.001, 1.415, -6.004], [0.0, 0.0, -6.004], [0.0, 5.66, -6.004], [4.002, 0.0, -6.004], [4.002, 5.66, -6.004], [0.0, 9.905, -4.002], [0.0, 4.245, -4.002], [4.002, 9.905, -4.002], [4.002, 4.245, -4.002], [2.001, 2.83, -4.002], [2.001, 8.49, -4.002], [6.004, 2.83, -4.002], [6.004, 8.49, -4.002], [2.001, 1.415, -2.001], [2.001, 7.075, -2.001], [6.004, 1.415, -2.001], [6.004, 7.075, -2.001], [4.002, 5.66, -2.001], [4.002, 0.0, -2.001], [0.0, 5.66, -2.001], [0.0, 0.0, -2.001], [4.002, 4.245, 0.0], [4.002, 9.905, 0.0], [0.0, 4.245, 0.0], [0.0, 9.905, 0.0], [6.004, 8.49, 0.0], [6.004, 2.83, 0.0], [2.001, 8.49, 0.0], [2.001, 2.83, 0.0], [6.004, 7.075, 2.001], [6.004, 1.415, 2.001], [2.001, 7.075, 2.001], [2.001, 1.415, 2.001], [0.0, 0.0, 2.001], [0.0, 5.66, 2.001], [4.002, 0.0, 2.001], [4.002, 5.66, 2.001], [0.0, 9.905, 4.002], [0.0, 4.245, 4.002], [4.002, 9.905, 4.002], [4.002, 4.245, 4.002], [2.001, 2.83, 4.002], [2.001, 8.49, 4.002], [6.004, 2.83, 4.002], [6.004, 8.49, 4.002], [2.001, 1.415, 6.004], [2.001, 7.075, 6.004], [6.004, 1.415, 6.004], [6.004, 7.075, 6.004], [4.002, 5.66, 6.004], [4.002, 0.0, 6.004], [0.0, 5.66, 6.004], [0.0, 0.0, 6.004], [3.989, 9.894, 7.961], [4.011, 4.21, 7.985], [8.003, 9.864, 8.038], [7.998, 4.315, 8.046], [1.965, 2.881, 7.955], [6.036, 2.853, 7.977], [2.018, 8.468, 8.021], [5.978, 8.454, 8.066], [4.064, 11.296, 9.867], [4.013, 5.637, 9.936], [8.01, 5.938, 9.962], [6.079, 1.388, 9.932], [1.908, 1.477, 9.97], [2.119, 7.142, 10.044], [8.004, 11.107, 10.156], [5.906, 7.138, 10.13], [4.198, 1.596, 11.433], [1.515, 3.163, 11.809], [3.9, 3.928, 12.047], [4.106, 10.536, 12.204], [0.104, 9.836, 12.244], [0.101, 5.222, 12.282], [2.14, 7.643, 13.438], [0.265, 1.996, 13.519], [6.2, 7.688, 13.652], [6.196, 11.308, 14.497], [6.091, 3.918, 14.524], [2.171, 11.259, 14.577], [2.234, 3.932, 14.762], [4.175, 5.994, 15.494], [0.134, 5.776, 15.836], [4.185, 9.383, 15.781], [4.2, 1.981, 15.802], [0.161, 9.369, 15.851], [0.15, 3.728, 17.004], [0.162, 11.432, 17.006], [4.182, 11.38, 17.008], [4.165, 7.57, 17.123], [0.154, 7.552, 17.213], [6.17, 9.493, 18.179], [2.161, 9.494, 18.174], [6.128, 1.927, 18.199], [2.206, 1.925, 18.188], [6.095, 5.646, 18.184], [2.216, 5.664, 18.204], [0.158, 3.841, 19.415], [4.158, 3.803, 19.452], [0.165, 11.193, 19.441], [4.168, 11.189, 19.466], [0.159, 7.783, 19.549], [4.167, 7.765, 19.504], [0.152, 5.761, 20.672], [4.159, 5.748, 20.689], [0.158, 1.867, 20.609], [4.157, 1.857, 20.662], [6.156, 3.807, 21.816], [2.159, 3.808, 21.816], [6.158, 7.622, 21.86], [2.159, 7.62, 21.859], [6.169, 11.287, 21.808], [2.151, 11.285, 21.805], [0.156, 9.464, 23.051], [4.157, 9.467, 23.042], [0.158, 5.546, 23.094], [4.161, 5.556, 23.101], [0.159, 2.041, 23.022], [4.16, 2.038, 23.052], [0.154, 11.395, 24.279], [4.155, 11.391, 24.283], [0.152, 7.548, 24.302], [4.154, 7.554, 24.304], [6.157, 9.489, 25.466], [2.151, 9.489, 25.467], [6.159, 1.98, 25.439], [2.153, 1.98, 25.44], [6.156, 5.672, 25.471], [2.154, 5.672, 25.47]]}, "structure_relaxed_in_r2scan": {"lattice_angstrom": [[8.005, 0.0, 0.0], [0.0, 11.32, 0.0], [-3.84, -1.461, 41.763]], "species": ["Si", "Si", "Si", "Si", "Si", "Si", "Si", "Si", "Si", "Si", "Yb", "Yb", "Yb", "Yb", "Yb", "Yb", "Te", "Te", "Te", "Te", "Te", "Te", "Be", "Be", "Te", "Te", "Be", "Be", "Be", "Be", "Be", "Be", "Te", "Te", "Te", "Te", "Te", "Te", "Te", "Te", "Be", "Be", "Be", "Be", "Te", "Te", "Te", "Te", "Be", "Be", "Be", "Be", "Te", "Te", "Te", "Te", "Be", "Be", "Be", "Be", "Te", "Te", "Te", "Te", "Be", "Be", "Be", "Be", "Te", "Te", "Te", "Te", "Be", "Be", "Be", "Be", "Te", "Te", "Te", "Te", "Be", "Be", "Be", "Be", "Te", "Te", "Te", "Te", "Be", "Be", "Be", "Be", "Te", "Te", "Te", "Te", "Be", "Be", "Be", "Be", "Be", "Be", "Be", "Te", "Te", "Te", "Be", "Te", "Be", "Be", "Te", "Te", "Te", "Te", "Yb", "Te", "Yb", "Yb", "Yb", "Yb", "Yb", "Si", "Si", "Si", "Si", "Si", "Si", "Si", "Si", "Si", "Si", "Yb", "Yb", "Yb", "Yb", "Yb", "Yb", "Si", "Si", "Si", "Si", "Si", "Si", "Si", "Si", "Si", "Si", "Yb", "Yb", "Yb", "Yb", "Yb", "Yb", "Si", "Si", "Si", "Si", "Si", "Si", "Si", "Si", "Si", "Si", "Yb", "Yb", "Yb", "Yb", "Yb", "Yb"], "cartesian_positions_angstrom": [[8.007, 5.303, -16.071], [4.004, 5.303, -16.065], [4.005, 9.231, -15.556], [8.006, 9.236, -15.544], [4.005, 1.296, -15.53], [8.007, 1.287, -15.519], [4.004, 3.441, -14.655], [8.008, 3.444, -14.658], [4.004, 7.13, -14.534], [8.006, 7.128, -14.533], [6.005, 5.312, -13.576], [2.004, 5.312, -13.576], [2.002, 8.808, -13.237], [6.006, 8.807, -13.237], [6.002, 1.667, -13.103], [2.007, 1.668, -13.103], [8.006, 10.765, -12.215], [4.004, 10.764, -12.216], [4.004, 3.816, -11.854], [8.006, 3.804, -11.868], [2.002, 7.076, -10.318], [6.004, 7.076, -10.318], [8.006, 5.691, -10.026], [4.003, 5.684, -10.029], [2.002, 1.421, -9.825], [6.005, 1.421, -9.825], [8.006, 11.41, -9.826], [4.003, 11.41, -9.827], [6.004, 8.418, -8.082], [2.001, 8.418, -8.082], [2.002, 2.888, -7.96], [6.003, 2.888, -7.96], [4.003, 9.809, -8.02], [8.005, 9.809, -8.02], [8.005, 4.3, -8.009], [4.003, 4.301, -8.007], [6.004, 7.075, -6.004], [6.004, 1.415, -6.004], [2.001, 7.075, -6.004], [2.001, 1.415, -6.004], [0.0, 0.0, -6.004], [0.0, 5.66, -6.004], [4.002, 0.0, -6.004], [4.002, 5.66, -6.004], [0.0, 9.905, -4.002], [0.0, 4.245, -4.002], [4.002, 9.905, -4.002], [4.002, 4.245, -4.002], [2.001, 2.83, -4.002], [2.001, 8.49, -4.002], [6.004, 2.83, -4.002], [6.004, 8.49, -4.002], [2.001, 1.415, -2.001], [2.001, 7.075, -2.001], [6.004, 1.415, -2.001], [6.004, 7.075, -2.001], [4.002, 5.66, -2.001], [4.002, 0.0, -2.001], [0.0, 5.66, -2.001], [0.0, 0.0, -2.001], [4.002, 4.245, 0.0], [4.002, 9.905, 0.0], [0.0, 4.245, 0.0], [0.0, 9.905, 0.0], [6.004, 8.49, 0.0], [6.004, 2.83, 0.0], [2.001, 8.49, 0.0], [2.001, 2.83, 0.0], [6.004, 7.075, 2.001], [6.004, 1.415, 2.001], [2.001, 7.075, 2.001], [2.001, 1.415, 2.001], [0.0, 0.0, 2.001], [0.0, 5.66, 2.001], [4.002, 0.0, 2.001], [4.002, 5.66, 2.001], [0.0, 9.905, 4.002], [0.0, 4.245, 4.002], [4.002, 9.905, 4.002], [4.002, 4.245, 4.002], [2.001, 2.83, 4.002], [2.001, 8.49, 4.002], [6.004, 2.83, 4.002], [6.004, 8.49, 4.002], [2.001, 1.415, 6.004], [2.001, 7.075, 6.004], [6.004, 1.415, 6.004], [6.004, 7.075, 6.004], [4.002, 5.66, 6.004], [4.002, 0.0, 6.004], [0.0, 5.66, 6.004], [0.0, 0.0, 6.004], [3.984, 9.918, 8.019], [3.994, 4.213, 8.005], [8.003, 9.849, 8.057], [8.001, 4.321, 8.059], [1.947, 2.864, 7.971], [6.032, 2.867, 7.976], [2.026, 8.457, 8.054], [5.977, 8.44, 8.088], [3.993, 11.384, 9.933], [4.018, 5.697, 9.917], [8.036, 5.915, 10.004], [6.1, 1.391, 9.932], [1.836, 1.479, 10.007], [2.115, 7.174, 10.12], [7.989, 11.064, 10.194], [5.944, 7.138, 10.15], [4.392, 1.653, 11.546], [1.501, 3.134, 11.865], [3.898, 3.918, 12.086], [4.1, 10.701, 12.333], [0.063, 9.82, 12.399], [0.158, 5.257, 12.419], [2.04, 7.724, 13.796], [0.24, 1.993, 13.668], [6.306, 7.68, 14.239], [6.187, 11.296, 14.604], [6.058, 3.951, 14.527], [2.183, 11.3, 14.667], [2.234, 3.963, 14.713], [4.135, 5.962, 15.413], [0.148, 5.748, 15.83], [4.173, 9.396, 15.687], [4.196, 2.074, 15.85], [0.213, 9.375, 15.767], [0.146, 3.667, 16.892], [0.175, 11.396, 16.976], [4.181, 11.389, 16.956], [4.192, 7.546, 17.056], [0.16, 7.575, 17.195], [6.163, 9.473, 17.982], [2.192, 9.464, 17.989], [6.179, 1.843, 18.165], [2.168, 1.851, 18.157], [6.154, 5.708, 18.125], [2.179, 5.721, 18.123], [0.17, 3.83, 19.234], [4.167, 3.798, 19.107], [0.172, 11.028, 19.393], [4.17, 11.091, 19.366], [0.161, 7.968, 19.54], [4.18, 7.802, 19.405], [0.163, 5.788, 20.471], [4.168, 5.704, 20.447], [0.167, 1.834, 20.428], [4.17, 1.868, 20.428], [6.16, 3.794, 21.45], [2.176, 3.796, 21.448], [6.148, 7.5, 21.659], [2.188, 7.502, 21.651], [6.166, 11.399, 21.607], [2.173, 11.4, 21.609], [0.166, 9.457, 22.458], [4.168, 9.462, 22.489], [0.165, 5.409, 22.843], [4.167, 5.429, 22.841], [0.166, 2.167, 22.812], [4.167, 2.155, 22.811], [0.166, 11.354, 23.842], [4.167, 11.361, 23.858], [0.166, 7.562, 23.837], [4.167, 7.566, 23.858], [6.173, 9.471, 24.898], [2.162, 9.471, 24.898], [6.172, 1.831, 25.002], [2.163, 1.831, 25.004], [6.169, 5.811, 25.023], [2.165, 5.81, 25.021]]}}], "notes_on_the_results": {"notes": ["in cell 1 the two interfaces together are rich in the semiconductor's anions, as the search could choose among a face's endings and add atoms; a real contact with fewer to draw on could have another barrier", "the relaxation of cell 1 stopped before it had settled, so those values aren't a fully relaxed interface's", "a negative interface energy may mean that the two crystals gain by reacting, or may come from where a free chemical potential was put in its range. The barrier is that of the arrangements found, and another search could give a different one", "the search could add or remove atoms at the chemical potentials given, as if from a reservoir, and the interface energy includes what that gained; had the two crystals been their only source, with pure elements left over, the same cells would give 0.52 J/m², or less if those elements reacted in turn", "the learned potential has this contact's own cell up to 6% from r²SCAN's, so its choice of cells, and the strain energy that the interface energy rests on, are less sure"]}, "run_times": ["structure search with the learned potential PET-MAD (169 atoms): 496 s on 16 vCPUs (Intel Xeon).", "r²SCAN relaxation in our DFT code (169 atoms): 4,612 s on 16 vCPUs (AMD EPYC).", "r²SCAN single point in our DFT code (169 atoms): 1,458 s on 16 vCPUs (AMD EPYC)."]}